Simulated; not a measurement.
{"formula": "Hg4CdS5", "space_group": "P3m1", "property": "Seebeck coefficient against doping and temperature", "of": {"carriers": "electrons"}, "method": {"name": "Boltzmann equation at a constant relaxation time, on r²SCAN's bands with spin–orbit coupling and without rVV10", "program": "The DFT code and BoltzTraP2 26.3.1", "known_error": "In our tests on six undoped semimetals at 300 K, it had the wrong sign in four, and missed the measured coefficients by 9 to 177 μV/K. In later tests with the DFT code on ScAs and WSi₂, whose bands overlap by over 1 eV, it had the right signs, and missed their small coefficients by up to 7 μV/K. In our tests on 18 doped crystals with gaps under 1 eV in r²SCAN, it missed 76 measured coefficients by 24 μV/K in the median, and nine in ten by under 100. Our checks add no k-points between the lines that a note describes, so a value can occasionally be off by several times what they show, above all where many bands cross near an edge, as in a supercell."}, "notes": ["The undoped values hang on the gap, and the coefficient above all on the assumption that electrons and holes have the same relaxation time.", "Each mass is that of one parabolic band with as many electrons and the same conductivity or Seebeck coefficient. Those are of the electrons alone, and count the undoped crystal's own among them.", "The values without an axis are for grains of all orientations side by side.", "While one sign of carrier conducts, the coefficient depends on how the relaxation time changes with energy, and not on its length. The second set of values has scattering in proportion to the density of states, which in doped crystals missed measurements by more, nearly always falling short, and sometimes had the wrong sign.", "Doping only moves the Fermi level in the static crystal's bands, which is crude at 10²¹ per cm³. Phonon drag and polarons are left out, and whether the crystal can be so doped or so heated isn't calculated."], "caution": "Some of these results are doubtful; see the notes after them.", "values": {"net_doping_per_cm3": [1e+18, 1e+19, 1e+20, 1e+21], "seebeck_coefficient_microvolt_per_K": {"300 K": [-104, -41, null, null], "600 K": [-111, -78, null, null], "900 K": [-92, -94, null, null]}, "seebeck_coefficient_with_scattering_by_density_of_states_microvolt_per_K": {"300 K": [-33, 4, null, null], "600 K": [-44, -6, null, null], "900 K": [-38, -19, null, null]}, "seebeck_coefficient_by_axis_microvolt_per_K": {"a": {"300 K": [-102, -46, null, null], "600 K": [-107, -86, null, null], "900 K": [-91, -99, null, null]}, "c": {"300 K": [-112, -24, null, null], "600 K": [-122, -50, null, null], "900 K": [-99, -73, null, null]}}, "conductivity_over_relaxation_time_1e18_per_ohm_m_s": {"300 K": [0.53, 2.6, null, null], "600 K": [1.0, 2.4, null, null], "900 K": [1.9, 2.6, null, null]}, "conductivity_over_relaxation_time_by_axis_1e18_per_ohm_m_s": {"a": {"300 K": [0.59, 3.0, null, null], "600 K": [1.1, 2.8, null, null], "900 K": [2.2, 3.1, null, null]}, "c": {"300 K": [0.4, 1.9, null, null], "600 K": [0.73, 1.6, null, null], "900 K": [1.1, 1.5, null, null]}}, "undoped_seebeck_coefficient_microvolt_per_K": {"300 K": -135, "600 K": -109, "900 K": -90}, "undoped_seebeck_coefficient_with_scattering_by_density_of_states_microvolt_per_K": {"300 K": -83, "600 K": -51, "900 K": -40}, "undoped_seebeck_coefficient_by_axis_microvolt_per_K": {"a": {"300 K": -125, "600 K": -102, "900 K": -87}, "c": {"300 K": -167, "600 K": -132, "900 K": -101}}, "undoped_conductivity_over_relaxation_time_1e18_per_ohm_m_s": {"300 K": 0.23, "600 K": 0.9, "900 K": 1.8}, "undoped_conductivity_over_relaxation_time_by_axis_1e18_per_ohm_m_s": {"a": {"300 K": 0.26, "600 K": 1.0, "900 K": 2.1}, "c": {"300 K": 0.16, "600 K": 0.64, "900 K": 1.1}}, "undoped_carriers_of_each_sign_per_cm3": {"300 K": 3.6e+17, "600 K": 2.5e+18, "900 K": 7.1e+18}, "fermi_level_above_the_conduction_band_bottom_eV": {"300 K": [0.09, 0.26, null, null], "600 K": [0.12, 0.25, null, null], "900 K": [0.18, 0.25, null, null]}, "conductivity_mass_in_electron_masses": {"300 K": [0.056, 0.11, null, null], "600 K": [0.084, 0.12, null, null], "900 K": [0.12, 0.14, null, null]}, "seebeck_mass_in_electron_masses": {"300 K": [0.04, 0.063, null, null], "600 K": [0.054, 0.064, null, null], "900 K": [0.066, 0.071, null, null]}, "highest_power_factor_over_relaxation_time_1e10_W_per_m_K2_s": {"300 K": 0.58, "600 K": 1.6, "900 K": 3.0}, "doping_at_that_power_factor_per_cm3": {"300 K": 2e+18, "600 K": 6e+18, "900 K": 5e+19}, "seebeck_coefficient_at_that_power_factor_microvolt_per_K": {"300 K": -90, "600 K": -95, "900 K": -68}, "with_a_coefficient_of_at_least_100_microvolt_per_K": {"highest_power_factor_over_relaxation_time_1e10_W_per_m_K2_s": {"300 K": 0.58, "600 K": 1.6}, "doping_at_that_power_factor_per_cm3": {"300 K": 1e+18, "600 K": 5e+18}, "seebeck_coefficient_at_that_power_factor_microvolt_per_K": {"300 K": -101, "600 K": -100}}, "gap_of_these_bands_eV": 0.06}, "structure": {"cell": {"a": 4.165, "c": 33.946}, "sites": [["Hg", "1a", 0, 0, 0], ["Hg", "1a", 0, 0, 0.1988], ["Hg", "1a", 0, 0, 0.3979], ["Hg", "1a", 0, 0, 0.5987], ["Hg", "1a", 0, 0, 0.7994], ["Hg", "1b", "1/3", "2/3", 0.4984], ["Hg", "1b", "1/3", "2/3", 0.6991], ["Hg", "1b", "1/3", "2/3", 0.8998], ["Cd", "1b", "1/3", "2/3", 0.1], ["Cd", "1b", "1/3", "2/3", 0.2989], ["S", "1a", 0, 0, 0.1235], ["S", "1a", 0, 0, 0.3225], ["S", "1a", 0, 0, 0.5233], ["S", "1a", 0, 0, 0.724], ["S", "1a", 0, 0, 0.9247], ["S", "1b", "1/3", "2/3", 0.025], ["S", "1b", "1/3", "2/3", 0.224], ["S", "1b", "1/3", "2/3", 0.423], ["S", "1b", "1/3", "2/3", 0.6237], ["S", "1b", "1/3", "2/3", 0.8244]], "relaxed_in": "r²SCAN+rVV10", "starting_structure": "a calculated one from the Alexandria database"}, "ground_state": {"method": "r²SCAN+rVV10", "program": "dft", "energy_above_hull_meV_per_atom": 36, "magnetic_order": "none"}, "notes_on_the_results": {"notes": ["The undoped crystal's own electrons and holes change the coefficient by 10 μV/K or more up to 10¹⁸ per cm³ at 600 K and up to 10¹⁹ at 900 K, and the second set's often at heavier doping and lower temperature too. Those values hang on the gap, and on giving electrons and holes the same relaxation time. r²SCAN usually makes a gap too narrow.", "The bands have a gap of 0.06 eV, against a gap of 0.11 eV without spin–orbit coupling. A narrow gap or an overlap can change much with the method, and these results with it.", "The sums count the calculated bands' states within 1.2 eV of the band edges, with BoltzTraP2's limit on the Fermi function's argument (fd._FD_XMAX) set to 60. For the second set, our script finds the mean squared velocity at each energy in bins of 0.005 meV, on up to eight randomly shifted k-meshes.", "BoltzTraP2 interpolated the bands from 222 k-points that symmetry leaves distinct, and misses further points near the edges by about 3 meV. The crystal's lattice planes lie up to 33.9 Å apart, so each k-point near a band edge was put on a line of 16 across the zone, at right angles to those planes. As a check, the sums were repeated with lines of half as many, and with a Fourier series that is smoother from one line to the next, and on a coarser mesh of the interpolated bands, each time with other random shifts. That changes the given tables of Seebeck coefficients and conductivities by 2% or less, with a coefficient's size taken as at least 86 μV/K and at most 500.", "A null Seebeck coefficient at one doping is where the Fermi level would lie over 0.5 eV beyond the gap, which wasn't calculated.", "The highest power factor is sought among the dopings of 10¹⁷ to 10²¹ per cm³ that give the coefficient the carriers' own sign, and leave the Fermi level within 0.5 eV of the gap. At 900 K it is still rising at one of those limits. At 300, 600 and 900 K its coefficient is under 100 μV/K in size, so the carriers' own conduction of heat would leave a poor thermoelectric.", "The remaining notes are on the crystal's structure and ground state.", "In r²SCAN+rVV10, a gap as narrow as this crystal's is often half the real one, or less."]}, "run_times": {"this_property": ["r²SCAN single point (20 atoms, 36 k-points): 12 s on 4 vCPUs (Intel Xeon 6975P-C).", "r²SCAN single point (20 atoms, 144 k-points): 16 s on 16 vCPUs (Intel Xeon).", "r²SCAN single point with band energies (20 atoms, 64 k-points, bands at 52 k-points): 25 s on 16 vCPUs (AMD EPYC).", "r²SCAN single point with band energies (20 atoms, 64 k-points, bands at 4 k-points): 30 s on 4 vCPUs (AMD EPYC).", "r²SCAN+SOC single point with band energies, 4 runs (20 atoms, 49 k-points): from 21 s (bands at 5 k-points) to 59 s (bands at 30 k-points) on 16 vCPUs (AMD EPYC), summing to 2.5 min.", "r²SCAN+SOC single point with band energies, 2 runs (20 atoms, 49 k-points, bands at 93 k-points): 2.5 to 4.7 min each on 16 vCPUs (Intel Xeon).", "BoltzTraP2, band interpolation and Boltzmann transport, 4 runs (20 atoms, 48 bands): from 64 s (118 irreducible k-points) to 3.9 min (222 irreducible k-points) on 4 vCPUs (AMD EPYC), summing to 11 min.", "Together these used 3.5 vCPU-hours."]}}